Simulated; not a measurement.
{"formula": "AgSbTe", "space_group": "C2/m", "property": "optical response and colour of a metal", "method": {"name": "r²SCAN+rVV10", "program": "dft", "known_error": "In our tests on 21 metals, its reflectance near 633 nm missed the measured one by 4 percentage points in the median, but by 19 to 28 in copper, TiN and AuAl₂, and in an earlier test by 38 in VN."}, "notes": ["The spectrum is that of independent particles, without local fields or spin–orbit coupling. The free electrons' damping isn't calculated, but taken as 0.1 eV. The transitions between bands are smeared by 0.1 eV, and their lifetimes, which would smooth peaks and dips, are left out.", "A reflectance is a flat surface's at normal incidence, and the colour is that of its mirror reflection in daylight. They and ε are means over polarisations. The film is free-standing and has that mean ε, and the sunlight is AM1.5G. The sphere is far smaller than the wavelength, and a value for a range is a mean over photon energy.", "r²SCAN+rVV10 puts the filled d bands of Ag too high, so any transitions from them begin too low, in a true metal by some tenths of an eV.", "The lowest plasmon is taken as the first energy at which ε₁ rises through zero with an ε₂ under 2, or under 5 if that zero is sharp. The strongest peak of energy loss can lie far higher. Over 8 eV ε₁ often grazes zero, so the plasmon can be many eV wide, and another zero could have counted. Its energy hasn't been tested against measurement."], "structure": {"cell": {"a": 7.79, "b": 4.579, "c": 9.373, "beta": 89.98}, "sites": [["Ag", "4i", 0.1852, 0, 0.0618], ["Sb", "4i", 0.1776, 0, 0.5801], ["Te", "4i", 0.4301, 0, 0.8048]], "relaxed_in": "r²SCAN+rVV10", "starting_structure": "a calculated one from the Alexandria database"}, "values": {"unscreened_plasma_energy_of_free_electrons_eV": 2.2, "least_unscreened_plasma_energy_over_polarisations_eV": 1.41, "polarisation_of_plasmon_and_onset": "in the direction in which the crystal conducts best", "lowest_plasmon_eV": 14.03, "interband_onset_eV": null, "reflectance_percent": {"450 nm": 53, "550 nm": 51, "633 nm": 49, "650 nm": 48}, "permittivity_at_633_nm": {"ε1": 15, "ε2": 21}, "interband_ε2": {"0.5 eV": 20, "0.75 eV": 16, "1 eV": 12, "1.25 eV": 12, "1.5 eV": 14, "2 eV": 21, "3 eV": 20, "5 eV": 7.0}, "colour_CIELAB": {"L*": 77, "a*": 0, "b*": -2, "C*": 2}, "sunlight_absorbed_by_an_opaque_piece_percent": 52, "daylight_through_a_10_nm_film_percent": 18, "width_of_hyperbolic_range_eV": 0.0, "absorption_of_a_small_sphere_in_water_um2_per_um3": {"400 to 700 nm": 9.1, "700 to 1350 nm": 3.5}, "mean_interband_ε2_from_800_to_2500_nm": 14}, "ground_state": {"method": "r²SCAN+rVV10", "program": "dft", "energy_above_hull_meV_per_atom": 50, "magnetic_order": "none"}, "notes_on_the_results": {"notes": ["The free electrons' plasma energy is 2.20 eV (3.1 at 29° from c, 1.7 along b and 1.4 at 29° from a). The plasmon is given for light polarised in the direction in which the crystal conducts best. That polarisation's ε₁ first rises through zero at 0.64 eV, but with an ε₂ of 22 that is too damped to count as a plasmon. The lowest zero that is sharp, or has little loss, is the plasmon at 14.03 eV.", "Up to 8 eV, the mean ε₂ of the transitions between bands has a local peak of 24 at 2.6 eV. For light polarised in the direction in which the crystal conducts best, the ε₂ of the transitions between bands is already over 1 at 0.3 eV, the lowest energy that is looked at, so no onset is given. A clear window, in which it stays under 1 just above the plasmon, is looked for only where the plasmon lies under 5 eV.", "At 633 nm, by axis, ε is 13 + 19i at 12° from a, 16 + 28i at 12° from c and 18 + 16i along b. Depending on the polarisation, the reflectance runs from 42 to 58%, a contrast of 16 points.", "The absorption of a small sphere of it in water has no strong, clear peak between 0.5 and 5 eV, but rises to 68 μm² per μm³ by 5 eV. The sphere's plasmon needs ε₁ near −3.5 and a small ε₂.", "From 2.56 eV to 3.57 eV, ε₁ is negative for one polarisation and positive for another, and that is the widest of several such stretches. But to count as hyperbolic it has to be larger in size than ε₂ in both, and no such range is 0.05 eV wide. Within that stretch it comes nearest at 2.92 eV, where ε is −11 + 28i at 32° from c and 6.2 + 16i at 32° from a."]}, "run_times": {"this_property": ["r²SCAN+rVV10 single point with independent-particle optics (6 atoms, 360 k-points, 46 empty bands): 59 min on 4 vCPUs (AMD EPYC)."]}}